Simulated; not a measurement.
{"formula": "Sr2ZnAsP", "space_group": "P2_1/m", "property": "refractive index and optical absorption", "method": {"name": "r²SCAN+rVV10 by independent particles, moved to HSE06's gap, without excitons, local fields, phonons or spin–orbit coupling", "program": "dft", "known_error": "In our tests on 54 crystals with direct gaps over 1.2 eV, it missed the refractive index measured below the gap by 3% on average, while Abbe numbers were about a quarter too high, and absorption near the edge was often only half the measured."}, "notes": ["The onsets share the error of HSE06's gap. In our tests on 150 semiconductors to which it gave 1 to 4 eV, HSE06 missed the measured gap by 0.3 eV on average, and was up to about 1 eV too narrow in ionic ones."], "caution": "Some of these results are doubtful; see the notes after them.", "values": {"refractive_index_at_long_wavelengths": 2.94, "electronic_permittivity": 8.62, "refractive_index_at_589_nm": 3.93, "refractive_index_at_589_nm_by_polarisation": {"at 5° from c": 3.35, "along b": 3.96, "nearly perpendicular to the bc plane": 4.43}, "birefringence_at_long_wavelengths": 0.435, "birefringence_at_589_nm": 1.075, "abbe_number": null, "onset_of_direct_absorption_at_1_per_μm_eV": 1.4, "onset_above_band_gap_eV": 0.24, "onset_of_direct_absorption_at_10_per_μm_eV": 2.09, "direct_absorption_at_589_nm_per_μm": 11, "efficiency_of_an_ideal_solar_cell_0.5_μm_thick_by_direct_absorption_percent": 27.1}, "structure": {"cell": {"a": 7.399, "b": 4.218, "c": 9.173, "beta": 106.89}, "sites": [["Sr", "2e", 0.1834, 0.25, 0.4021], ["Sr", "2e", 0.2244, 0.25, 0.9583], ["Zn", "2e", 0.4978, 0.25, 0.7331], ["As", "2e", 0.6963, 0.25, 0.3055], ["P", "2e", 0.8152, 0.25, 0.8225]], "relaxed_in": "r²SCAN+rVV10", "starting_structure": "a calculated one from the Alexandria database"}, "ground_state": {"method": "r²SCAN+rVV10", "program": "dft", "energy_above_hull_meV_per_atom": 64, "magnetic_order": "none"}, "notes_on_the_results": {"notes": ["Every transition is moved up by 0.26 eV, which makes the least direct gap 1.17 eV, as in HSE06. That is also its band gap.", "The transition across r²SCAN+rVV10's least direct gap, at Γ, is allowed: its Kane energy 2|p|²/m is 1.82 eV, as a mean over polarisations.", "Some polarisation reaches 1 per μm at 1.21 eV, and at 2.04 eV all of them do, a spread of 0.83 eV. The first polarisation lies along b and the last at 6° from c, 90° apart.", "Up to 8 eV, the mean ε₂, smoothed by 0.1 eV, has a peak of 11 at 2.9 eV.", "Light of 589 nm lies above the direct gap, so the index there is the real part of a complex one, which we haven't tested and which can change fast with the wavelength. The mean index rises by 0.0621 from 656 to 486 nm, for an Abbe number of 47.2, which doesn't count, since the crystal absorbs at or near those wavelengths.", "Sunlight (AM1.5G) offers 41.5 mA/cm² above the band gap of 1.17 eV, of which a film 500 nm thick on a mirror, with no reflection at its front, absorbs 33.9. With only the radiative loss of a perfect absorber with that gap, a film's efficiency would be 27.1%.", "The remaining notes are on the crystal's structure and ground state.", "Another structure of this formula, one from OQMD in space group Cmc2_1, lies 64 meV per atom below the crystal.", "At its size, the gap in r²SCAN+rVV10 is typically 20 to 40% too narrow, by our tests, and can be under half the real one."]}, "run_times": {"this_property": ["HSE06 single point with band energies (10 atoms, 70 k-points, bands at 7 k-points): 24 s on 16 vCPUs (Intel Xeon).", "r²SCAN+rVV10 single point with independent-particle optics (10 atoms, 120 k-points, 60-point k-mesh for the optics, 122 bands, k·p interpolation between the k-points): 69 s on 4 vCPUs (AMD EPYC).", "r²SCAN+rVV10 single point with independent-particle optics (10 atoms, 120 k-points, 1 k-point for the optics, 36 empty bands): 32 s on 4 vCPUs (AMD EPYC).", "Together these used 13 vCPU-minutes."]}}